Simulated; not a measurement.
{"formula": "CoTiO3", "space_group": "R-3", "property": "the optical frequencies, with the atoms that move in each", "method": {"name": "lattice dynamics at Γ, starting from the crystal as relaxed in revPBE", "program": "our DFT code", "run_in": "revPBE", "as_run": ["Our DFT code calculated the vibrations at Γ by perturbation theory in revPBE, for the relaxed crystal, in its magnetic order."], "in_general": "The harmonic frequencies at the zone centre of the primitive cell are calculated in the ground state's own method and magnetic order, for a metal or an insulator. They leave out the longitudinal shift, anharmonicity and the rest of the zone, so they can't show that a crystal is stable. Against 15 or more crystals' measurements, r²SCAN's and HSE06's highest frequency was typically 2 or 3% off, more if soft. Our DFT code gives the force constants, or VASP the forces on displaced atoms, from which our own scripts take them. The scripts impose the crystal's symmetry and the acoustic sum rule, and find the modes."}, "notes": ["Our DFT code calculated the vibrations at Γ by perturbation theory in revPBE, for the relaxed crystal, in its magnetic order."], "structure": {"cell": {"a": 5.103, "c": 14.115}, "sites": [["Co", "6c", 0, 0, 0.1465], ["Ti", "6c", 0, 0, 0.3555], ["O", "18f", 0.0171, 0.3672, 0.9205]], "relaxed_in": "revPBE", "starting_structure": "a measured one from the Crystallography Open Database"}, "values": {"lowest_optical_vibration_at_Γ_in_cm⁻¹": 142, "highest_vibration_at_Γ_without_the_longitudinal_shift_in_cm⁻¹": 629}, "notes_on_the_results": {"notes": ["Optical vibrations at Γ in cm⁻¹, each with the element that has the largest share of its kinetic energy: 142 (91% Co), 166 (×2, 90% Co), 205 (×2, 42% Co), 216 (90% Ti), 216 (52% Co), 250 (×2, 96% O), 260 (×2, 72% O), 294 (×2, 48% O), 341 (64% O), 359 (100% O), 377 (×2, 93% O), 421 (×2, 66% O), 428 (64% O), 429 (100% O), 462 (×2, 87% O), 551 (×2, 87% O), 623 (95% O), 629 (99% O). In a polar crystal these are the transverse frequencies.", "Each element's frequency in cm⁻¹, if one of its atoms moved in every primitive cell, all in step, with the other atoms held, as a root mean square over sites and directions: Co 182, Ti 306 and O 408. The root mean square of all the frequencies at Γ, with the three acoustic ones as zero, is 354 cm⁻¹."]}, "run_times": {"this_calculation": ["Our DFT code, revPBE DFPT Γ-point phonons with their ground state (20 atoms, 242 k-points, spin-polarised): 39 min on 16 vCPUs (AMD EPYC)."]}}